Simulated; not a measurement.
{"formula": "K3TlPa2Te6", "space_group": "C2/m", "property": "magnetic ground state among collinear orders", "method": {"name": "r²SCAN+rVV10", "program": "dft", "known_error": "On compounds of Ce, Yb and the actinides in our tests, it told rightly whether a magnet has a net moment or is an antiferromagnet in 29 of 41, and gave moments to 30 of 43 that have no magnetic order. Its competing phases and elements may have used any of our builds. Put on one zero, their energies agreed within 0.13 meV per atom in nine of ten, but about one magnetic run in fifty ended in another state."}, "notes": ["The moments are spins alone, and a site's is that within a sphere whose radius is about 0.4 of its atom's shortest bond.", "A label such as Te3 counts that element's sites, in the structure's order.", "The values with spin–orbit coupling rest on a further run, with no atom moved and the spins started along c. All the others leave it out.", "Few compounds of Pa have been made, so a missing competing phase is likelier than usual.", "A partly filled 5f shell has several states in r²SCAN, and a calculation can end in one that is up to 0.1 eV per atom above the lowest, with another gap and another ranking of the magnetic orders.", "The moments on protactinium are the spins alone, without the orbital moment, which opposes the spin and is usually as large or larger. The real moments on protactinium, and their order, may be quite different, or they may vanish.", "The fillings of the 5f orbitals in these states weren't compared, so some of the difference between them may not be a coupling of the spins.", "With moments on an open 5f shell, the gap in r²SCAN+rVV10 was typically one to two thirds of HSE06's in our tests, both without spin–orbit coupling, which may narrow them.", "With spin–orbit coupling a gap in r²SCAN+rVV10 is usually too narrow, so it needn't be nearer the real one than the gap without."], "caution": "Some of these results are doubtful; see the notes after them.", "values": {"magnetic_order": "antiferromagnetic", "kind_of_order_is_decided_in_this_method": true, "net_moment_μB_per_formula_unit": 0.0, "site_moments_μB": {"Pa": [1.04, -1.04], "Te3": [0.03, -0.03]}, "with_spin_orbit": {"sizes_of_spin_moments_μB": {"Pa": 0.94}}, "without_it_on_the_same_k_points": {"sizes_of_spin_moments_μB": {"Pa": 1.04}}, "list_of_orders": [{"order": "the ground state's order (spins opposed in all of the Pa–Pa pairs at 4.50 Å, none at 8.27 Å and none at 8.33 Å)", "energy_meV_per_magnetic_atom": -71}, {"order": "spins opposed in all of the Pa–Pa pairs at 4.50 Å, all at 8.27 Å and none at 8.33 Å", "energy_meV_per_magnetic_atom": -70}, {"order": "spins opposed in all of the Pa–Pa pairs at 4.50 Å, none at 8.27 Å and all at 8.33 Å", "energy_meV_per_magnetic_atom": -70}, {"order": "spins opposed in all of the Pa–Pa pairs at 4.50 Å, all at 8.27 Å and all at 8.33 Å", "energy_meV_per_magnetic_atom": -70}, {"order": "parallel spins", "energy_meV_per_magnetic_atom": 0}]}, "structure": {"cell": {"a": 20.693, "b": 4.591, "c": 9.804, "beta": 104.02}, "sites": [["K", "2a", 0, 0, 0], ["K", "4i", 0.3462, 0, 0.6619], ["Tl", "2c", 0, 0, 0.5], ["Pa", "4i", 0.3344, 0, 0.1672], ["Te", "4i", 0.173, 0, 0.6245], ["Te", "4i", 0.1756, 0, 0.0618], ["Te", "4i", 0.4805, 0, 0.2409]], "relaxed_in": "r²SCAN+rVV10", "starting_structure": "a calculated one from the Alexandria database"}, "ground_state": {"method": "r²SCAN+rVV10", "program": "dft", "energy_above_hull_meV_per_atom": 30}, "notes_on_the_results": {"notes": ["By their coarse meshes of k-points, the list's energies can be several meV off.", "Spins are opposed in all of the Pa–Pa pairs at 4.59 Å and in half at 4.76 Å. The spins form (110) layers 1.5 to 3.0 Å apart, two up and two down.", "This is the lowest state found from 13 collinear starts. The list's distances and energies, per Pa, are from rougher runs with fewer k-points, on the structure relaxed from parallel spins. With the two compared states relaxed and with the full k-points, this state lies 83 meV per Pa below parallel spins. The list leaves out further states, from 0.0 up. In the list, the state at 0 is a metal.", "The ground state's band edges weren't searched for again with spin–orbit coupling, so its gap with that may be too wide."]}}